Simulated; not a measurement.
{"formula": "AlAs", "space_group": "F-43m", "property": "sound speeds, the Debye temperature, and rough estimates of the thermal conductivity", "method": {"name": "Christoffel's equation for sound, starting from the crystal as relaxed in r²SCAN", "program": "dft", "run_in": "r²SCAN", "by_quantity": ["Debye temperature, longitudinal speed of sound, transverse speed of sound: r²SCAN, from the elastic constants"], "in_general": "The elastic constants, from strained cells in the ground state's own method, give the speeds and the Debye temperature. Cahill's model gives the conductivity of a glass, and Slack's formula a rough one for the crystal, with no scattering calculated and the anharmonicity guessed from Poisson's ratio. In our test on 51 measured crystals, with r²SCAN's elastic constants, Slack's was typically off by a factor of 2.6, either way. The ground state's own program gives the stresses. Our own scripts fit the elastic constants to them, and apply the published formulas."}, "structure": {"cell": {"a": 5.678}, "sites": [["Al", "4a", 0, 0, 0], ["As", "4c", 0.25, 0.25, 0.25]], "relaxed_in": "r²SCAN", "starting_structure": "a measured one from the Crystallography Open Database"}, "values": {"longitudinal_sound_speed_of_a_polycrystal_in_km/s": 6.06, "shear_sound_speed_of_a_polycrystal_in_km/s": 3.49, "Debye_mean_of_the_sound_speeds_in_km/s": 3.85, "highest_sound_speed_in_any_direction_in_km/s": 6.44, "lowest_sound_speed_in_any_direction_in_km/s": 2.88, "acoustic_impedance_of_a_polycrystal_in_MRayl": 22.4, "Debye_temperature_from_the_elastic_constants_in_K": 403, "least_lattice_thermal_conductivity_at_300_K_by_Cahill's_model_in_W/(m_K)": 0.8, "lattice_thermal_conductivity_at_300_K_by_Slack's_formula_in_W/(m_K)": 27.9}, "notes_on_the_results": {"notes": ["Sound, from the elastic constants by the DFT code's r²SCAN: in a polycrystal 6.06 km/s lengthwise and 3.49 in shear, from a bulk modulus of 75.9 GPa, a shear modulus of 45.0 GPa and a density of 3.70 g/cm³. Its acoustic impedance is 22.4 MRayl.", "The three waves' speeds in km/s are 5.62, 3.97 and 3.97 along a. Over all directions they range from 2.88 to 6.44.", "Debye temperature: 403 K, from a mean speed of 3.85 km/s, which is over the single crystal's directions and weights the slowest waves most.", "Cahill's model gives 0.80 W/(m K) at 300 K for the conductivity that its lattice would have as a glass, which is roughly the least that it could have.", "Slack's formula gives 28 W/(m K) at 300 K, for 2 atoms in the primitive cell and a Grüneisen parameter of 1.51, which is only guessed from Poisson's ratio, 0.25. No scattering of phonons was calculated."]}, "run_times": {"this_calculation": ["r²SCAN relaxation in a fixed cell for the elastic constants, 2 runs (2 atoms, 7×7×7 k-mesh, 3 steps): 5 to 10 s each on 4 vCPUs (Intel Xeon)."]}}